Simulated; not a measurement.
{"formula": "BaHgPaCl6", "space_group": "P-31c", "property": "orbital make-up of the electronic states", "method": {"name": "r²SCAN+rVV10, with Löwdin's projections of the states", "program": "our DFT code", "known_error": "In our tests on 61 crystals, our DFT code and VASP agreed within 0.05 eV on a centre and 1 point on a share nine times in ten, but another choice of orbitals often changes a share by 10 to 60% of itself, and typically moves a centre by 0.1 eV, or by 0.3 for an early metal's d and 0.7 for a metal's p."}, "notes": ["Our DFT code projects the states on free atoms' orbitals, made orthogonal by Löwdin's method, and our own script averages over energy, so counts and shares are approximate.", "A shell's centre is the mean energy of the middle 80% of its filled states, over all its element's atoms, and its marks are the means around their 10% and 90% points. Its count includes its share of the bonds, so a formally empty shell has one too.", "Energies are from the valence-band top, and states are counted down to −12 eV, or −17 for Ba 5p, Hg 5d, Pa 6d and Cl 3p. A shell may have gaps between its marks, so its centre is a mean and needn't be a level. Weight in a distant band can pull a mark far out, and the centre too.", "In reality the 5f states of Pa are much changed by spin–orbit coupling and by correlation, which are left out, so their figures are only a rough guide.", "The shares of the highest filled and the lowest empty state are means over any states that are degenerate with them. Those within 0.3 eV can differ, since a flatter band nearby can outweigh that state.", "The rest of the states lies in shells that aren't named, such as most elements' outer s, or in no orbital, as between the atoms. Most metals' empty p shells aren't projected on, so their neighbours' counts and shares take in part of that weight.", "The empty d shell of Ba is projected on for the shares, and not for the counts.", "The d shells of Ba and Pa are wide enough to take in part of the neighbours' states, so their weight in the filled states can be too high.", "These states are calculated without spin–orbit coupling, which would split Ba 5p and Hg 5d.", "The remaining notes are on the crystal's structure and ground state.", "Few compounds of Pa have been made, so a missing competing phase is likelier than usual.", "A partly filled 5f shell has several states in r²SCAN, and a calculation can end in one that is up to 0.1 eV per atom above the lowest, with another gap and another ranking of the magnetic orders.", "r²SCAN puts the filled 5f levels of protactinium too high and the empty ones too low, so the real gap may be much wider than r²SCAN's, as it was by 1.5 to 2 eV in our tests of three dioxides.", "With spin–orbit coupling a gap in r²SCAN+rVV10 is usually too narrow, so it needn't be nearer the real one than the gap without.", "r²SCAN+rVV10 can choose the wrong magnetic order, or give one to a crystal that really has none."], "caution": "The crystal's structure or ground state is in some doubt; see the notes after the results.", "structure": {"cell": {"a": 7.845, "c": 12.577}, "sites": [["Ba", "2c", "1/3", "2/3", 0.25], ["Hg", "2b", 0, 0, 0], ["Pa", "2d", "2/3", "1/3", 0.25], ["Cl", "12i", 0.0407, 0.4084, 0.6288]], "relaxed_in": "r²SCAN+rVV10", "starting_structure": "a calculated one from the Alexandria database"}, "values": {"filled_shells": {"Ba 5p": {"electrons_per_atom": 6.0, "centre_eV": -13.61, "lower_mark_eV": -14.1, "upper_mark_eV": -13.5}, "Hg 5d": {"electrons_per_atom": 10.0, "centre_eV": -4.9, "lower_mark_eV": -5.1, "upper_mark_eV": -4.6}, "Pa 6d": {"electrons_per_atom": 2.1, "centre_eV": null, "lower_mark_eV": null, "upper_mark_eV": -4.2}, "Pa 5f": {"electrons_per_atom": 1.8, "centre_eV": -1.6, "lower_mark_eV": -4.1, "upper_mark_eV": 0.0}, "Cl 3p": {"electrons_per_atom": 5.4, "centre_eV": -4.11, "lower_mark_eV": -5.1, "upper_mark_eV": -3.4}}, "shares_within_0.3_eV_of_the_valence_band_top_percent": {"Pa 5f": 99, "Cl 3p": 1, "the rest": 1}, "shares_within_0.3_eV_of_the_conduction_band_bottom_percent": {"Pa 5f": 86, "Cl 3p": 9, "Ba 5d": 1, "Pa 6d": 1, "the rest": 3}, "shares_of_the_highest_filled_state_percent": {"Pa 5f": 97, "Cl 3p": 1, "the rest": 2}, "shares_of_the_lowest_empty_state_percent": {"Pa 5f": 84, "Cl 3p": 8, "Ba 5d": 3, "Pa 6d": 1, "the rest": 4}, "other_spins_edge_below_the_valence_band_top_eV": 0.94, "other_spins_edge_above_the_conduction_band_bottom_eV": 0.39, "top_and_bottom_have_opposite_spins": false}, "ground_state": {"method": "r²SCAN+rVV10", "program": "our DFT code", "energy_above_hull_meV_per_atom": 146, "magnetic_order": "ferromagnetic", "kind_of_order_is_decided_in_this_method": false}, "notes_on_the_results": {"notes": ["Part of Pa 6d lies far down, among the s bands, which pull its lower mark down to −16.4 eV, and can pull its centre too, which comes out at −6.95 eV, so neither is given as a value.", "The highest energy at which Ba 5p holds most of the states is −13.54 eV, and the next band begins 8.15 eV above that.", "The remaining notes are on the crystal's structure and ground state.", "The crystal's relaxation moved far from the starting structure.", "The crystal's strongest bonds, judged by their lengths, formed layers before its relaxation, and now form a three-dimensional network.", "The ground state's moments on protactinium are the spins alone, without the orbital moments that spin–orbit coupling brings. The real moments on protactinium, and their order, may be quite different, or they may vanish.", "The magnetic order is undecided, since the lowest states are too close to rank with confidence. The spins lie 7.7 Å or more apart and hardly couple, so they would be paramagnetic at all but the lowest temperatures."]}, "run_times": {"this_property": ["Our DFT code, r²SCAN+rVV10 single point with density of states, 2 runs (18 atoms, 48 k-points, 320-point k-mesh for the density of states, spin-polarised): 67 to 92 s each on 16 vCPUs (Intel Xeon).", "Of these, the runs added for the analysis of the shells (methods run: r²SCAN+rVV10) used 25 vCPU-minutes.", "Of these, the runs added for the analysis of the band edges (methods run: r²SCAN+rVV10) used 18 vCPU-minutes.", "A calculation may also rest on runs that weren't added for it."]}}